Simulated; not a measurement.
{"formula": "CaGaGe", "space_group": "C2/m", "property": "relaxed structure and formation energy", "method": {"name": "r²SCAN", "program": "dft", "known_error": "On alloys and other crystals with few anions or none in our tests, it missed measured formation enthalpies by 0.05 eV per atom and volumes by 1.5% on average. Its competing phases and elements may have used any of our builds. Put on one zero, their energies agreed within 0.13 meV per atom in nine of ten, but about one magnetic run in fifty ended in another state."}, "notes": ["A learned potential took the relaxation's first steps, and DFT finished it. No distortion of lower symmetry was looked for, except any that an order of spins or orbitals brings, so the crystal may be unstable against one.", "The hull is built from a list of measured and predicted phases of these elements, in the same method. Most of those were relaxed by a learned potential and then loosely by DFT, which in a few left the potential's cell as it was.", "The states at the Fermi level are averaged over about 0.1 eV.", "The formation energy is relative to fcc Ca, α-Ga and diamond Ge."], "caution": "Some of these results are doubtful; see the notes after them.", "structure": {"cell": {"a": 10.782, "b": 4.136, "c": 7.156, "beta": 125.83}, "sites": [["Ca", "4i", 0.0569, 0, 0.3162], ["Ga", "4i", 0.3482, 0, 0.9344], ["Ge", "4i", 0.3167, 0, 0.2773]], "relaxed_in": "r²SCAN", "before_relaxation": {"source": "a calculated one from the Alexandria database", "space_group": "C2/m", "cell": {"a": 10.878, "b": 4.248, "c": 7.143, "beta": 126.94}, "sites": [["Ca", "4i", 0.0588, 0, 0.3138], ["Ga", "4i", 0.3435, 0, 0.9269], ["Ge", "4i", 0.326, 0, 0.2881]]}}, "values": {"formation_energy_eV_per_atom": -0.544, "energy_above_hull_meV_per_atom": 75, "cohesive_energy_eV_per_atom": 3.48, "band_gap_eV": 0.0, "states_at_fermi_level_per_eV_per_atom": 0.23, "unenhanced_sommerfeld_coefficient_mJ_per_K2_per_mol_of_atoms": 0.53, "density_g_per_cm3": 4.68, "volume_Å3_per_atom": 21.56, "magnetic_order": "none", "dimensions_of_bonding": 3, "is_polar": false, "nearest_neighbours_Å": {"Ga–Ge": 2.57, "Ca–Ge": 2.97}, "neighbours": {"Ca": "5 Ge (1 at 2.97, 2 at 3.16 and 2 at 3.20 Å), 6 Ga at 3.10 to 3.63 Å and 1 Ca at 3.49 Å [1 more Ge at 3.77 Å]", "Ga": "3 Ge (2 at 2.57 and 1 at 2.67 Å), 1 Ga at 2.83 Å and 6 Ca at 3.10 to 3.63 Å [2 more Ga at 3.46 Å]", "Ge": "3 Ga (2 at 2.57 and 1 at 2.67 Å) and 5 Ca (1 at 2.97, 2 at 3.16 and 2 at 3.20 Å) [1 more Ca at 3.77 Å]"}, "shortest_distances_of_other_pairs_Å": {"Ge–Ge": 3.32}, "lowest_mixture_of_other_formulas": [{"formula": "Ca3Ga4Ge2", "space_group": "C2/m", "share_of_atoms": 0.75, "formation_energy_eV_per_atom": -0.609, "structure_is_from": "Alexandria"}, {"formula": "CaGe2", "space_group": "R-3m", "share_of_atoms": 0.25, "formation_energy_eV_per_atom": -0.56, "structure_is_from": "the Materials Project"}], "energy_above_that_mixture_meV_per_atom": 53}, "measured": ["Measured on CaGaGe (P63/mmc): volume 22.31 Å³/atom (diffraction)."], "notes_on_the_results": {"notes": ["The crystal lies 75 meV per atom above another structure of this formula, a measured one (COD 1539877) in space group P6_3/mmc. That structure has a formation energy of −0.619 eV per atom and 22.2 Å³ per atom, and is listed with 12 atoms in its primitive cell. On its own mesh of k-points, that structure's gap is zero in r²SCAN.", "No moments survive from a start with parallel spins.", "Its electrons could fill whole bands, but these overlap the next by at least 1.03 eV."]}, "run_times": {"relaxation_and_ground_state": ["The learned potential PET-MAD, first guess at the structure, which DFT may not use (6 atoms): 14 s on 4 vCPUs (AMD EPYC).", "r²SCAN single point, 4 runs (6 atoms): from 6 s (240 k-points, light settings) to 39 s (672 k-points) on 4 vCPUs (Intel Xeon), summing to 80 s.", "r²SCAN relaxation, 2 runs (6 atoms): 7 s (288 k-points, 6 steps) and 10 s (672 k-points, 4 steps) on 16 vCPUs (Intel Xeon).", "r²SCAN single point with band energies (6 atoms, 360 k-points, bands at 477 k-points): 17 s on 16 vCPUs (Intel Xeon).", "Together these used 15 vCPU-minutes."]}}